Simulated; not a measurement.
{"formula": "InAl3As4", "space_group": "P-43m", "property": "a dopant's or impurity's charge states, levels and formation energy", "of": {"defect": "Sr on Al's site"}, "series": ["Guests on Al's site in InAl3As4 (P-43m)", "Sr on Al's site in different crystals"], "results": {"r²SCAN": {"method": {"name": "r²SCAN supercell at one k-point, searched from several starting structures in PBEsol, corrected for its size, and set against HSE06's band edges, with the energies of the states that are stable or nearly so from a larger supercell of 96 atoms", "program": "VASP 6.6.1 for the supercells and the alignment of the band edges, and our DFT code for the host's permittivities, gap in HSE06 and competing phases, with our own scripts for the search, the relaxations and the size correction", "known_error": "As it's run here, 23 levels of single acceptors were 0.20 eV from measured ones on average, or 48% of their mean depth, and mostly too deep. It gave no value for 1 more, which may be the harder ones. The tests of the method as it's run here weren't blind: the calculation, and our rules for which values count, were refined after results on those cases had been seen, though nothing was fitted to them. With earlier builds and no larger supercell, a blind test missed our pass mark on 15 acceptors, whose depths were 0.20 eV from measured ones on average (75% of the mean depth), and mostly too large. Localised holes have come out as much as 0.8 eV too deep, which for Zn in Ga₂O₃ was 108% of the measured depth. Formation energies were checked only for 8 interstitial 3d metals in Si, and were 0.43 eV (16%) from measured ones on average, and mostly too low.", "formation_energies": "They are VASP's, all raised by 0.01 eV, which is our DFT code's difference from it on single points at a charge of −1, each with its own elements. That is because VASP's PAW files here are lighter."}, "values": {"host_band_gap_in_HSE06_eV": 2.15, "stable_charges": [0, -1], "further_charges_may_be_stable": true, "transition_levels": [{"charges": "0/-1", "rests_on": "the carrier's orbital in the distorted cell without it, which avoids self-interaction", "above_valence_band_eV": 0.61, "below_conduction_band_eV": 1.54, "kind": "hole localised at the defect"}], "formation_energy_with_fermi_level_at_valence_band_top_eV": {"0": 2.61, "-1": 3.23}, "formation_energy_with_fermi_level_in_mid_gap_eV": 2.15, "growth_for_these_energies": {"favours_the_defect": "most", "chemical_potentials_from_elements_at_0_K_eV": {"Sr": -2.57, "Al": -1.15}, "in_equilibrium_with": ["the phases into which the crystal would decompose, in its place", "solid InAs from the Materials Project", "solid AlAs from the Materials Project", "solid SrAs₃ from the Materials Project", "solid Sr₃In₂As₄ (structure by analogy)"]}, "unpaired_electrons": {"0": 1, "-1": 0}, "capture_of_a_carrier": {"charge_before": 0, "captures": "electron", "zero_phonon_line_eV": 1.54, "relaxation_energy_eV": 0.23, "mean_phonon_energy_meV": 27, "huang_rhys_factor": null, "classical_barrier_to_nonradiative_capture_eV": 1.88, "emission_peak_if_radiative_eV": 1.31, "emission_width_at_300_K_eV": 0.27}}, "bader_charges": {"method": "Bader's partition of r²SCAN's density in our DFT code, on VASP's structures and spins, in units of e. They are usually much smaller than formal charges.", "by_the_cell's_charge": {"−1": {"guest": 1.41, "atom_that_it_replaces": 2.09, "nearest_neighbours": [{"element": "As", "count": 4, "mean_charge": -1.76, "in_the_perfect_crystal": -1.78}]}}}, "second_code": {"method": "Our DFT code repeated the stable states in r²SCAN as single points on VASP's structures and spins, with its own PAW files and its own energies of the elements. It then searched each for a lower electronic state, with the spin free and the atoms held. The structures, the band edges, any change in a larger supercell and any hydrogen-like estimate are taken from the first calculation, so those aren't checked. For a localised carrier only the closed shell at its structure was repeated, since its energy is taken from that.", "levels_above_valence_band": {"(0/−1)": {"VASP_eV": 0.61, "dft_eV": 0.61, "difference_as_percent_of_the_gap": -0.2}}, "formation_energy_from_the_elements_in_mid_gap": {"VASP_eV": 0.72, "dft_eV": 0.72, "difference_as_percent": 1.3}, "search_by_charge": {"−1": "It found no state more than 0.05 eV lower."}}}, "HSE06": {"method": {"name": "HSE06 supercell at one k-point, with the atoms relaxed from where r²SCAN left them after a search in PBEsol, and corrected for its size, with r²SCAN's changes of energy in a larger supercell of 96 atoms", "program": "Our DFT code, after the semilocal runs in VASP 6.6.1, with our own scripts for the search, the relaxations and the size correction", "known_error": "As it's run here, 22 levels of single acceptors were 0.12 eV from measured ones on average, or 29% of their mean depth. It gave no value for 2 more, which may be the harder ones. The tests of the method as it's run here weren't blind: the calculation, and our rules for which values count, were refined after results on those cases had been seen, though nothing was fitted to them. It usually binds a localised hole less deeply than the study in r²SCAN does."}, "values": {"host_band_gap_eV": 2.15, "stable_charges": [0, -1], "further_charges_may_be_stable": true, "transition_levels": [{"charges": "0/-1", "above_valence_band_eV": 0.46, "below_conduction_band_eV": 1.69}], "capture_of_a_carrier": {"charge_before": 0, "captures": "electron", "zero_phonon_line_eV": 1.69, "relaxation_energy_eV": 0.21, "mean_phonon_energy_meV": 26, "huang_rhys_factor": null, "classical_barrier_to_nonradiative_capture_eV": 2.63, "emission_peak_if_radiative_eV": 1.48, "emission_width_at_300_K_eV": 0.25}}, "second_code": {"method": "For a random sample, VASP repeated this study in HSE06 with its own PAW files, from the same structures of r²SCAN's, which it relaxed. It shares the host's gap, the step from the supercell's k-point to the valence-band top, the permittivity and r²SCAN's changes in a larger supercell. It tried only the spins that r²SCAN had, and made no search for a lower state.", "levels_above_valence_band": {"(0/−1)": {"dft_eV": 0.46, "VASP_eV": 0.46, "difference_as_percent_of_the_gap": 0.0}}, "formation_energy_from_the_elements_in_mid_gap": {"dft_eV": 0.87, "VASP_eV": 0.85, "difference_as_percent": -2.2}}}, "DD-RSH-CAM": {"method": {"name": "DD-RSH-CAM supercell at one k-point, with the atoms relaxed from where r²SCAN left them after a search in PBEsol, and corrected for its size, with r²SCAN's changes of energy in a larger supercell of 96 atoms", "program": "Our DFT code, after the semilocal runs in VASP 6.6.1, with our own scripts for the search, the relaxations and the size correction", "known_error": "As it's run here, 20 levels of single acceptors were 0.53 eV from measured ones on average, or 122% of their mean depth, and mostly too deep. We count that as a miss. It gave no value for 4 more, which may be the harder ones. The tests of the method as it's run here weren't blind: the calculation, and our rules for which values count, were refined after results on those cases had been seen, though nothing was fitted to them. Localised holes have come out over 1 eV too deep, which for Li in MgO is over 150% of the measured depth."}, "values": {"host_band_gap_eV": 2.26, "stable_charges": [0, -1], "further_charges_may_be_stable": true, "transition_levels": [{"charges": "0/-1", "above_valence_band_eV": 0.56, "below_conduction_band_eV": 1.7}], "capture_of_a_carrier": {"charge_before": 0, "captures": "electron", "zero_phonon_line_eV": 1.7, "relaxation_energy_eV": 0.19, "mean_phonon_energy_meV": 26, "huang_rhys_factor": null, "classical_barrier_to_nonradiative_capture_eV": 2.95, "emission_peak_if_radiative_eV": 1.51, "emission_width_at_300_K_eV": 0.24}}, "second_code": {"method": "For a random sample, VASP repeated this study in DD-RSH-CAM with its own PAW files, from the same structures of r²SCAN's, which it relaxed. It shares the host's gap, the step from the supercell's k-point to the valence-band top, the permittivity and r²SCAN's changes in a larger supercell. It tried only the spins that r²SCAN had, and made no search for a lower state.", "levels_above_valence_band": {"(0/−1)": {"dft_eV": 0.56, "VASP_eV": 0.54, "difference_as_percent_of_the_gap": -0.7}}}}}, "agreement": "The functionals r²SCAN, HSE06 and DD-RSH-CAM agree that this defect can turn negative (an acceptor level), and that it is stable at a charge of 0 and −1. A level counts here however deep it is, and needn't dope the crystal. Further charges may be stable in each. The one level that can be compared is (0/−1): r²SCAN, HSE06 and DD-RSH-CAM put it 28%, 21% and 25% of the way up their gaps, and differ by 7% of the gap. These results aren't independent: the hybrids start from r²SCAN's structures and spins, or from each other's, and try no other charge, and r²SCAN takes HSE06's band edges.", "formation_energy_from_the_elements_in_mid_gap": {"about": "The guest comes from its element at 0 K, and any atom that it replaces returns to its own, so no compound limits their chemical potentials. The Fermi level is in the middle of HSE06's gap, and each method has its own lowest charge there. The elements have r²SCAN's structures and magnetic orders in each method, but for weak moments and moves worth under 0.05 eV, and any change that r²SCAN found in a larger supercell is added in each. Unless it's noted otherwise, the r²SCAN and rev-vdW-DF2 values are VASP's, shifted by our DFT code's difference from it on single points in r²SCAN. The HSE06 value comes from the same code and supercells as its levels, with no dispersion forces. The rev-vdW-DF2 value comes from single points in VASP on r²SCAN's structures and spins, at each charge within 0.5 eV of the lowest in r²SCAN. HSE06's and rev-vdW-DF2's formation energies haven't been checked against measurements.", "r²SCAN": {"program": "VASP, shifted towards our DFT code", "charge": -1, "energy_eV": 0.72}, "HSE06": {"program": "our DFT code", "charge": -1, "energy_eV": 0.87, "by_charge_with_fermi_level_at_valence_band_top_eV": {"0": 1.49, "−1": 1.95}}, "rev-vdW-DF2": {"program": "VASP, shifted towards our DFT code", "charge": -1, "energy_eV": 0.93}, "agreement": {"on_the_sign": "they agree", "spread_eV": 0.21, "spread_as_percent_of_the_mean_size": 25}}, "explaining_quantities": {"about": "These are for the first supercell, and the charges that came out stable, except those whose energy is only an estimate. Each functional relaxes from the last one's structure, and stops once it's predicted to gain under 8 meV more (16 in r²SCAN, after its first step), so distances may be a few hundredths of an Å off its own minimum, or still the last one's. One k-point can split bonds that should be equal, by as much as 6% for a soft centre in a narrow gap, and so a splitting of that size doesn't show a real distortion. A guest's move off its site may be false too. Orbitals are Kohn–Sham ones at the supercell's one k-point, which misses the band edges, and count from that functional's own valence-band top with no correction for the cell's charge, so they aren't transition levels. The nearest atoms needn't all be bonded.", "host_band_edges_on_r²SCAN's_structure_with_the_mean_potentials_aligned": {"r²SCAN": {"valence_band_top_eV": 0.0, "conduction_band_bottom_eV": 1.87}, "HSE06": {"valence_band_top_eV": -0.21, "conduction_band_bottom_eV": 1.94}}, "host_static_permittivity_in_r²SCAN_principal_values": [11.2, 11.2, 11.2], "r²SCAN": {"moments_and_shares": "within VASP's atomic spheres", "nearest_atoms_of_the_replaced_atom_Å": {"As": [2.47, 2.47, 2.47, 2.47]}, "by_charge": {"0": {"nearest_atoms_Å": {"As": [2.86, 2.89, 2.9, 2.91]}, "guest_off_its_site_Å": 0.48, "largest_move_of_a_host_atom_Å": 0.88, "percent_of_the_trapped_carrier_on_the_guest": 10}, "-1": {"nearest_atoms_Å": {"As": [2.88, 2.88, 2.88, 2.89]}, "guest_off_its_site_Å": 0.09, "largest_move_of_a_host_atom_Å": 0.45, "the_cell's_moment_μB": 0, "highest_filled_orbital": {"eV": 0.03, "percent_on_the_guest": 10}, "lowest_empty_orbital": {"eV": 2.22, "percent_on_the_guest": 2}}}}, "HSE06": {"moments_and_shares": "Hirshfeld's and Voronoi's, in our DFT code", "nearest_atoms_of_the_replaced_atom_Å": {"As": [2.47, 2.47, 2.47, 2.47]}, "by_charge": {"0": {"nearest_atoms_Å": {"As": [2.89, 2.9, 2.92, 2.93]}, "guest_off_its_site_Å": 0.48, "largest_move_of_a_host_atom_Å": 0.91, "the_cell's_moment_μB": 1, "moment_on_the_guest_μB": 0.08, "highest_filled_orbital": {"eV": -0.16, "percent_on_the_guest": 6}, "lowest_empty_orbital": {"eV": 0.63, "percent_on_the_guest": 7}}, "-1": {"nearest_atoms_Å": {"As": [2.86, 2.86, 2.87, 2.87]}, "guest_off_its_site_Å": 0.08, "largest_move_of_a_host_atom_Å": 0.44, "the_cell's_moment_μB": 0, "highest_filled_orbital": {"eV": -0.06, "percent_on_the_guest": 7}, "lowest_empty_orbital": {"eV": 2.54, "percent_on_the_guest": 2}}}}, "DD-RSH-CAM": {"moments_and_shares": "Hirshfeld's and Voronoi's, in our DFT code", "nearest_atoms_of_the_replaced_atom_Å": {"As": [2.47, 2.47, 2.47, 2.47]}, "by_charge": {"0": {"nearest_atoms_Å": {"As": [2.89, 2.9, 2.91, 2.93]}, "guest_off_its_site_Å": 0.5, "largest_move_of_a_host_atom_Å": 0.92, "the_cell's_moment_μB": 1, "moment_on_the_guest_μB": 0.08, "highest_filled_orbital": {"eV": -0.15, "percent_on_the_guest": 6}, "lowest_empty_orbital": {"eV": 0.77, "percent_on_the_guest": 7}}, "-1": {"nearest_atoms_Å": {"As": [2.86, 2.86, 2.87, 2.87]}, "guest_off_its_site_Å": 0.09, "largest_move_of_a_host_atom_Å": 0.44, "the_cell's_moment_μB": 0, "highest_filled_orbital": {"eV": -0.05, "percent_on_the_guest": 7}, "lowest_empty_orbital": {"eV": 2.64, "percent_on_the_guest": 2}}}}}, "structure": {"host": {"relaxed_in": "r²SCAN", "relaxed_by": "our DFT code", "cell": {"a": 5.781}, "sites": [["In", "1a", 0, 0, 0], ["Al", "3c", 0, 0.5, 0.5], ["As", "4e", 0.2605, 0.2605, 0.2605]], "starting_structure": "an ordered model of a disordered alloy, made by putting other elements into a structure from the Materials Project or the Crystallography Open Database and relaxing it with the learned potential PET-OMat"}, "defect_in_r²SCAN": {"supercell_vectors_Å": [[-5.781, -5.781, 5.781], [-5.781, 5.781, 5.781], [-5.781, 0.0, -11.561]], "the_16_nearest_atoms_from_the_guest_by_charge_Å": {"0": [["As", -1.9, 1.15, -1.81], ["As", -1.85, -1.88, 1.19], ["As", 1.89, 1.52, 1.6], ["As", 1.45, -1.84, -1.73], ["In", -0.23, 2.65, 2.72], ["Al", 2.88, 2.68, -0.32], ["Al", 2.88, -0.4, 2.74], ["Al", -3.15, 2.56, -0.33], ["In", -0.22, 2.53, -3.19], ["Al", -3.14, -0.43, 2.61], ["In", -0.21, -3.28, 2.6], ["Al", 2.75, -0.42, -3.18], ["Al", 2.75, -3.29, -0.33], ["As", -1.66, 4.02, 1.05], ["As", -1.67, 0.96, 4.07], ["Al", -3.13, -0.35, -3.21]], "-1": [["As", 1.84, 1.53, 1.59], ["As", -1.79, 1.54, -1.65], ["As", -1.73, -1.71, 1.55], ["As", 1.75, -1.68, -1.57], ["In", 0.05, 2.84, 2.89], ["In", 0.0, 2.84, -2.94], ["Al", -2.95, -0.14, 2.89], ["Al", -2.96, 2.88, -0.06], ["Al", 3.0, 2.88, 0.01], ["Al", 2.98, -0.14, -2.92], ["In", 0.01, -3.03, 2.89], ["Al", 3.0, -0.06, 2.93], ["Al", -2.96, -0.06, -2.97], ["In", 0.03, -3.02, -2.93], ["Al", -2.97, -3.06, 0.02], ["Al", 3.0, -3.05, -0.07]]}}}, "notes": {"on all the methods": ["Charges from +3 to −1 were calculated, in a supercell of 48 atoms whose images lie 10.0 Å apart. There, at one mean-value k-point, away from Γ, VASP relaxed 60 defect structures with PBEsol, and then, with r²SCAN, the best at each charge that the defect held. A relaxation stops, often at its first step in the second functional, once it is predicted to gain under 4 meV more in the first or 8 meV in the second (16 after its first step), and that gain is counted. One that runs out of steps may have up to 50 meV left. The size correction (after Kumagai and Oba) uses a static permittivity of 11.2. Of the structures in PBEsol, 28 began from random distortions, at charges of +1, 0 and −1. Where PBEsol left other forms near the best there, the lowest few were relaxed in r²SCAN too. Last, seven in PBEsol began from the best structure of a nearby charge. That stage, with its finds carried to nearby charges, lowered the first supercell's own state by 0.09 eV at +1.", "Only the nearest neighbours are listed, so longer bonds may be left out.", "Every value leaves out spin–orbit coupling, which in r²SCAN narrows the host's gap by 0.10 eV (5%).", "The host was relaxed with its symmetry kept. On a coarser k-mesh that both codes took, VASP's gap with the supercell's PAW files differs from our DFT code's in HSE06 by +0.001 eV (+0.0%), and in DD-RSH-CAM by +0.015 eV (+0.7%).", "DD-RSH-CAM's share of exact exchange comes from the electronic permittivity in r²SCAN, and wasn't made self-consistent. Fitted to the screening in the random-phase approximation on r²SCAN's bands, its inverse range is 1.19 Å⁻¹.", "The search can still miss a lower structure. In 91 settled defects of a random sample, twelve further random starting structures at each charge that they held lowered the least energy at some Fermi level by over 0.1 eV in 11, in r²SCAN's first supercell. The median of those falls was 0.4 eV (17% of the gap), and the largest 1.9 eV. Counting unstable charges too, 27 of 424 states fell by over 0.1 eV. This record's values include no such further random structures.", "At a charge of +1, the stage with random starts replaced the search's earlier state, for a gain of under 0.5 eV. That earlier state didn't go on to any larger supercell or hybrid, where it could be the lower. ", "To scale any error here, 0.1 eV is 4.6% of this crystal's gap in HSE06. The tests and other runs of ours that the methods' notes cite mostly used earlier builds of the programs."], "on r²SCAN": ["Aligned by the mean electrostatic potential, HSE06's valence-band top lies 0.21 eV below r²SCAN's, and its conduction-band bottom 0.07 eV above r²SCAN's, whose gap is 1.87 eV with the supercell's settings. Unless it is said below, a deep level stays put while those edges move, so its depth changes by that edge's shift.", "With r²SCAN, VASP also relaxed the states that are stable or nearly so in a larger supercell, of 96 atoms whose images lie 14.2 Å apart, and corrected them likewise. That changed their energies by +0.12 eV at 0, +0.05 eV at 0 with the hole trapped and +0.10 eV at −1. One more state was run in that cell, but at a charge of +1, a carrier that was held in the first cell didn't stay localised there by our test, which can be too strict, so its energy is less sure. The results include those changes, while the structures and the relaxation that follows a capture are the first cell's. Any other charge takes the change of the nearest one that was repeated without a trapped carrier. Counting from the valence-band top, the first cell alone gave (0/−1) at 0.57 eV.", "At the level (0/−1) the hole is localised on a single As (one with 2 Al, 1 In and 1 Sr neighbours). Its energy is taken from the orbital that it empties, in the distorted cell with that orbital filled, since r²SCAN would spread it out, and moves with the valence-band top from r²SCAN to HSE06. It isn't known whether the defect can turn positive, since no starting structure put a second hole into the first one's distortion.", "At a charge of −1, it has 4 As at 2.88 Å, where Al had 4 As at 2.47 Å. At a charge of 0 the defect has the localised hole. 50% of its orbital is on one As, with 10% on one Sr nearby. The As's 2 bonds to Al, of 2.39 Å, lengthen by 0.06 Å, its bond to In, of 2.56 Å, lengthens by 0.08 Å, and its bond to Sr, of 2.88 Å, lengthens by 0.03 Å. The As moves 0.30 Å relative to those neighbours.", "These energies put the crystal 11 meV per atom above its competing phases of other formulas, which is within the functional's error, so it is taken as level with them, which narrows the chemical potentials' range or fixes them.", "At a charge of 0 the defect can capture an electron from the conduction-band bottom, which frees 1.54 eV. The atoms then move, by 6.2 amu^½ Å in mass-weighted distance, and give 0.23 eV to phonons, so the emission peaks at 1.31 eV. Of that relaxation, 0.03 eV is the correction for the cell's size, mostly for the ions' polarisation beyond it. The motion and its forces are only those within the cell. By the forces that set off that motion, the phonons' mean energy is 27 meV. That makes the band 0.18 eV wide at half its height in the cold, and 0.27 eV at 300 K. The two states' parabolas cross 1.9 eV up, which is the classical barrier to capture without light. Any error in HSE06's gap passes into these energies. Stiff modes rule the phonons' mean energy, and far softer ones the atoms' motion, so that Huang–Rhys factor can't be trusted. In our tests of an earlier version of this method in GaN, emission peaks were 0.15 to 0.9 eV too low, or 4 to 26% of its gap.", "These further numbers aren't settled. A state at a charge of +1 isn't counted, since this method can't put a further, loosely held hole on the same footing as the trapped first one. If it is counted, then by r²SCAN's own states, at +3, +2, +1, 0 and −1, without the trapped one, (+1/0) lies 0.00 eV above the valence-band top.", "The supercell's shape and volume were held, and the strain around this Sr reaches its images, so the formation energies may be too high or too low.", "The chemical potentials rest on energies at 0 K in r²SCAN, by our DFT code, of the elements, the host and any competing phases, each relaxed within its symmetry and searched for lower magnetic states in small cells. Those phases were picked from lists of known and predicted crystals by earlier calculations and learned potentials' estimates, so one may have been missed. Unmeasured cells that seem to be only the host with a little of the guest weren't counted.", "The potentials depend on a compound of which our lists have no measured structure. If it isn't really so stable, the defect would usually cost less."], "on HSE06": ["Our DFT code then relaxed the perfect cell and six of the defect's structures in HSE06, on the same lattice. The perfect cell's atoms moved by up to 0.01 Å, which gained 0.00 eV, and the defect's structures were given the same moves beforehand. The valence-band top and the gap of 2.15 eV are HSE06's by our DFT code for the crystal's own cell, whose atoms were relaxed likewise, but on a k-mesh and with its symmetry kept. That hardly changed the gap.", "At each structure's end our DFT code searched for a lower electronic state, with the net spin free. The atoms were held in that search, so it can miss a state that is lower only once they have moved. At a charge of +3 the state that counts is that search's, with opposed moments and no net spin, and lies 0.12 eV below the state with no net spin from which the search began, which is part of its gain on relaxing.", "With r²SCAN, VASP also relaxed the states that are stable or nearly so in a larger supercell, of 96 atoms whose images lie 14.2 Å apart, and corrected them likewise. That changed their energies by +0.05 eV at 0 and +0.10 eV at −1. One more state was run in that cell, but at a charge of +1, a carrier that was held in the first cell didn't stay localised there by our test, which can be too strict, so its energy is less sure. HSE06 wasn't run in that cell, and its energies at those charges are given the same changes. Any other charge takes the change of the nearest one that was repeated without a trapped carrier. Where its own hole is spread and not trapped, that state takes the change of the one without it.", "As the Fermi level rises through the gap, the defect's charge goes from 0 to −1. (0/−1) lies 0.46 eV above the valence-band top and 1.69 eV below the conduction-band bottom. No positive state was found to be stable in the gap (but no starting structure put a second hole into the first one's distortion).", "Counting from the valence-band top, the study from r²SCAN's energies, in the same gap, has (0/−1) at 0.61 eV. That study's energy at a charge of 0 isn't plain r²SCAN's, whose self-interaction tends to spread a carrier. The trapped hole's energy is taken from its orbital, as calculated in the same structure without that carrier.", "At a charge of −1, it has 4 As at 2.87 Å, where Al had 4 As at 2.47 Å. At a charge of 0, with one unpaired electron and 50% of the atoms' spin on one As, it has 4 As at 2.89 to 2.93 Å, where Al had 4 As at 2.47 Å, and lies 0.5 Å off the site, and one As atom has moved 0.9 Å away from the defect's site.", "The defect's own relaxation in HSE06 gained 0.14 eV at +3, 0.07 eV at +2, 0.01 eV at +1, 0.01 eV at 0 and 0.01 eV at −1. With self-interaction taken out, the study in r²SCAN traps a hole 0.61 eV from the valence-band top, at a charge of 0. Methods can differ by half an eV or more on such a carrier, even on one structure.", "At a charge of 0 the defect can capture an electron from the conduction-band bottom, which frees 1.69 eV. The atoms then move, by 6.4 amu^½ Å in mass-weighted distance, and give 0.21 eV to phonons, so the emission peaks at 1.48 eV. By the forces that set off that motion, the phonons' mean energy is 26 meV. That makes the band 0.17 eV wide at half its height in the cold, and 0.25 eV at 300 K. The two states' parabolas cross 2.6 eV up, which is the classical barrier to capture without light. Any error in HSE06's gap passes into these energies. Stiff modes rule the phonons' mean energy, and far softer ones the atoms' motion, so that Huang–Rhys factor can't be trusted. This hybrid's light, as it's calculated here, wasn't checked against measurement.", "The search can miss holes that are trapped on separate anions, and the hybrid was given a further start for them only where its notes say so, on one choice of atoms. So a state with several holes may lie lower than any here, by some tenths of an eV or more, which would move or add levels on the valence band's side."], "on DD-RSH-CAM": ["Our DFT code then relaxed the perfect cell and six of the defect's structures in DD-RSH-CAM, on the same lattice. The perfect cell's atoms hardly moved. The valence-band top and the gap of 2.26 eV are DD-RSH-CAM's by our DFT code for the crystal's own cell, whose atoms were relaxed likewise, but on a k-mesh and with its symmetry kept. That hardly changed the gap. DD-RSH-CAM's share of exact exchange falls from 100% at short range to 11% at long range, which is the inverse of the crystal's electronic permittivity, and is half way between at 0.4 Å.", "At each structure's end our DFT code searched for a lower electronic state, with the net spin free. The atoms were held in that search, so it can miss a state that is lower only once they have moved. At a charge of +3 the state that counts is that search's, with opposed moments and no net spin, and lies 0.09 eV below the state with no net spin from which the search began, which is part of its gain on relaxing.", "With r²SCAN, VASP also relaxed the states that are stable or nearly so in a larger supercell, of 96 atoms whose images lie 14.2 Å apart, and corrected them likewise. That changed their energies by +0.05 eV at 0 and +0.10 eV at −1. One more state was run in that cell, but at a charge of +1, a carrier that was held in the first cell didn't stay localised there by our test, which can be too strict, so its energy is less sure. DD-RSH-CAM wasn't run in that cell, and its energies at those charges are given the same changes. Any other charge takes the change of the nearest one that was repeated without a trapped carrier. Where its own hole is spread and not trapped, that state takes the change of the one without it.", "As the Fermi level rises through the gap, the defect's charge goes from 0 to −1. (0/−1) lies 0.56 eV above the valence-band top and 1.70 eV below the conduction-band bottom. No positive state was found to be stable in the gap (but no starting structure put a second hole into the first one's distortion).", "Counting from the valence-band top, the study from r²SCAN's energies, in HSE06's gap of 2.2 eV, has (0/−1) at 0.61 eV. That puts (0/−1) 1.54 eV below HSE06's conduction-band bottom. That study's energy at a charge of 0 isn't plain r²SCAN's, whose self-interaction tends to spread a carrier. The trapped hole's energy is taken from its orbital, as calculated in the same structure without that carrier.", "At a charge of −1, it has 4 As at 2.87 Å, where Al had 4 As at 2.47 Å. At a charge of 0, with one unpaired electron and 49% of the atoms' spin on one As, it has 4 As at 2.89 to 2.93 Å, where Al had 4 As at 2.47 Å, and lies 0.5 Å off the site, and one As atom has moved 0.9 Å away from the defect's site.", "The defect's own relaxation in DD-RSH-CAM gained 0.11 eV at +3, 0.01 eV at +1, 0.01 eV at 0 and 0.00 eV at −1. With self-interaction taken out, the study in r²SCAN traps a hole 0.61 eV from the valence-band top, at a charge of 0. Methods can differ by half an eV or more on such a carrier, even on one structure.", "At a charge of 0 the defect can capture an electron from the conduction-band bottom, which frees 1.70 eV. The atoms then move, by 6.5 amu^½ Å in mass-weighted distance, and give 0.19 eV to phonons, so the emission peaks at 1.51 eV. By the forces that set off that motion, the phonons' mean energy is 26 meV. That makes the band 0.17 eV wide at half its height in the cold, and 0.24 eV at 300 K. The two states' parabolas cross 2.9 eV up, which is the classical barrier to capture without light. Any error in DD-RSH-CAM's gap passes into these energies. Stiff modes rule the phonons' mean energy, and far softer ones the atoms' motion, so that Huang–Rhys factor can't be trusted. This hybrid's light, as it's calculated here, wasn't checked against measurement.", "These further numbers aren't settled. A state at a charge of +2 isn't counted, since a carrier is held only weakly or loosely, and a distortion that wasn't calculated might trap it. If it is counted, then by DD-RSH-CAM's own states, at +3, +2, +1, 0 and −1, the uncounted state at a charge of +2 misses being stable by 0.30 eV.", "The search can miss holes that are trapped on separate anions, and the hybrid was given a further start for them only where its notes say so, on one choice of atoms. So a state with several holes may lie lower than any here, by some tenths of an eV or more, which would move or add levels on the valence band's side."]}, "run_times": ["HSE06 single point, with a search for lower states, in our DFT code, 2 runs (48 atoms): 83 to 124 s each on 8 vCPUs (AMD EPYC, Intel Xeon).", "HSE06 relaxation, with a search for lower states, in our DFT code, 7 runs (48 atoms): 80 to 1,217 s each on 8 vCPUs (AMD EPYC, Intel Xeon).", "HSE06 band edges of the host in our DFT code, 2 runs (8 atoms): 7 to 12 s each on 16 vCPUs (AMD EPYC).", "HSE06 relaxation of the host's own cell in our DFT code (8 atoms): 13 s on 8 vCPUs (AMD EPYC).", "DD-RSH-CAM single point, with a search for lower states, in our DFT code, 2 runs (48 atoms): 81 to 121 s each on 8 vCPUs (AMD EPYC, Intel Xeon).", "DD-RSH-CAM relaxation, with a search for lower states, in our DFT code, 7 runs (48 atoms): 56 to 1,786 s each on 8 vCPUs (AMD EPYC, Intel Xeon).", "DD-RSH-CAM band edges of the host in our DFT code, 2 runs (8 atoms): 8 to 15 s each on 16 vCPUs (AMD EPYC).", "DD-RSH-CAM relaxation of the host's own cell in our DFT code (8 atoms): 19 s on 8 vCPUs (AMD EPYC).", "HSE06 single point of a reference in our DFT code, 2 runs (1 atoms): 11 to 14 s each on 8 vCPUs (AMD EPYC, Intel Xeon).", "r²SCAN single point, with a search for lower states, in our DFT code, 3 runs (48 atoms): 37 to 53 s each on 8 vCPUs (AMD EPYC, Intel Xeon).", "r²SCAN single point of a reference in our DFT code, 2 runs (1 atoms): 2 s each on 8 vCPUs (AMD EPYC)."]}